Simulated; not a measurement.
{"formula": "Ba6SbS2Br3", "space_group": "C2/m", "property": "band gap", "method": {"name": "HSE06, without phonons or spin–orbit coupling, but for the values that name the coupling", "program": "dft", "known_error": "In our tests HSE06 closed several narrow gaps, of up to 0.3 eV, and an optical one of 0.75 eV. A zero can also be false where the real crystal has a lower symmetry."}, "notes": ["The calculation keeps the crystal's symmetry, so it could miss a gap that needs orbitals or charges to order, or atoms to pair."], "values": {"band_gap_eV": 0.0, "band_gap_with_spin_orbit_eV": 0.0}, "structure": {"cell": {"a": 8.075, "b": 13.983, "c": 8.127, "beta": 109.43}, "sites": [["Ba", "4i", 0.2724, 0, 0.7718], ["Ba", "8j", 0.251, 0.1743, 0.2297], ["Sb", "2a", 0, 0, 0], ["S", "4g", 0, 0.3329, 0], ["Br", "2d", 0, 0.5, 0.5], ["Br", "4h", 0, 0.1609, 0.5]], "relaxed_in": "r²SCAN+rVV10", "starting_structure": "a calculated one from the Alexandria database"}, "ground_state": {"method": "r²SCAN+rVV10", "program": "dft", "energy_above_hull_meV_per_atom": 11, "band_gap_eV": 0.0, "band_gap_with_spin_orbit_eV": 0.0, "magnetic_order": "none"}, "notes_on_the_results": {"notes": ["When HSE06 is made self-consistent with spin–orbit coupling, there is still no gap."]}, "run_times": {"this_property": ["HSE06 single point with band energies (12 atoms, 36 k-points, bands at 9 k-points): 25 s on 32 vCPUs (Intel Xeon).", "r²SCAN+SOC single point with band energies (12 atoms, 4×4×4 k-mesh, with a search for the band edges over many further k-points): 84 s on 16 vCPUs (Intel Xeon).", "HSE06+SOC single point with band energies (12 atoms, 36 k-points, bands at 5 k-points): 4.2 min on 32 vCPUs (Intel Xeon).", "r²SCAN single point (12 atoms, 3×3×3 k-mesh): 11 s on 4 vCPUs (Intel Xeon).", "r²SCAN single point (12 atoms, 6×6×6 k-mesh): 17 s on 16 vCPUs (Intel Xeon).", "r²SCAN single point with band energies (12 atoms, 96 k-points, bands at 150 k-points): 35 s on 16 vCPUs (Intel Xeon).", "Together these used 3.1 vCPU-hours."]}}